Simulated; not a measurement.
{"formula": "Tl3NpI8", "space_group": "C222", "property": "magnetic ground state among collinear orders", "method": {"name": "r²SCAN+U (U = 1 eV on Np)", "program": "dft", "known_error": "Our tests don't give its error for the magnetic order of a compound of Np or Pu, and it can choose the wrong order, or give one to a crystal that really has none."}, "notes": ["The moments are spins alone, and a site's is that within a sphere whose radius is about 0.4 of its atom's shortest bond.", "A label such as I2 counts that element's sites, in the structure's order.", "The values with spin–orbit coupling rest on a further run, with no atom moved and the spins started along c. All the others leave it out. A small change in an actinide's spin doesn't show that the coupling matters little.", "The polarisation is averaged over about 0.1 eV.", "The moments on neptunium are the spins alone, without the orbital moment, which opposes the spin and is usually as large or larger. The real moments on neptunium, and their order, may be quite different, or they may vanish."], "caution": "Some of these results are doubtful; see the notes after them.", "values": {"magnetic_order": "ferromagnetic", "kind_of_order_is_decided_in_this_method": false, "net_moment_μB_per_formula_unit": 2.96, "magnetisation_T": 0.061, "site_moments_μB": {"Np": 3.2, "I2": -0.05, "I3": -0.05}, "spin_polarisation_at_fermi_level_percent": 0, "with_spin_orbit": {"sizes_of_spin_moments_μB": {"Np": 3.04}, "net_spin_moment_μB_per_formula_unit": 2.9}, "without_it_on_the_same_k_points": {"sizes_of_spin_moments_μB": {"Np": 3.2}, "net_spin_moment_μB_per_formula_unit": 3.01}, "list_of_orders": [{"order": "spins opposed in all of the Np–Np pairs at 7.96 Å and none at 9.66 Å", "energy_meV_per_magnetic_atom": -0.8}, {"order": "spins opposed in half of the Np–Np pairs at 7.96 Å and none at 9.66 Å", "energy_meV_per_magnetic_atom": -0.5}, {"order": "spins opposed in all of the Np–Np pairs at 7.96 Å and all at 9.66 Å", "energy_meV_per_magnetic_atom": -0.5}, {"order": "spins opposed in none of the Np–Np pairs at 7.96 Å and all at 9.66 Å", "energy_meV_per_magnetic_atom": -0.4}, {"order": "parallel spins", "energy_meV_per_magnetic_atom": 0}]}, "structure": {"cell": {"a": 8.933, "b": 13.174, "c": 9.673}, "sites": [["Tl", "2a", 0, 0, 0], ["Tl", "4k", 0.25, 0.25, 0.774], ["Np", "2d", 0, 0, 0.5], ["I", "4g", 0, 0.2663, 0], ["I", "4h", 0, 0.229, 0.5], ["I", "8l", 0.2422, -0.0037, 0.7174]], "relaxed_in": "r²SCAN+U (U = 1 eV on Np)", "starting_structure": "a calculated one from the Alexandria database"}, "ground_state": {"method": "r²SCAN+U", "program": "dft", "energy_above_hull_meV_per_atom": 70}, "notes_on_the_results": {"notes": ["By their coarse meshes of k-points, the list's energies can be several meV off.", "The magnetic order is undecided, since the lowest states are too close to rank with confidence. One of them has opposed spins and no net moment, and the values are for another. The spins lie 8.0 Å or more apart and hardly couple, so they would be paramagnetic at all but the lowest temperatures.", "No state is clearly lower than this one, of those found from six collinear starts. The list's distances and energies, per Np, are from rougher runs with fewer k-points, on the structure relaxed from parallel spins. With the two compared states relaxed and with the full k-points, the best other state lies 0.3 meV per Np lower. That is so slight that parallel spins are shown by convention. The list leaves out further states, from +0.7 up.", "The electrons with a U may settle in several states, and this is the lowest that a search found in this cell. A run that starts from free atoms' orbitals, with high parallel spins, ends instead in another metallic state. That lies 19 meV per atom above the lowest state that a search of the orbitals finds, with both on a starting guess that a learned potential had relaxed and DFT hadn't.", "The crystal comes out as a metal with its U, which suits insulators: a U favours moments, and an order of charges or orbitals that would open a gap can be missed."]}}